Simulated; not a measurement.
{"formula": "Ca3SiO5", "space_group": "R3m", "property": "Seebeck coefficient against doping and temperature", "of": {"carriers": "electrons"}, "method": {"name": "Boltzmann equation at a constant relaxation time, on HSE06's bands with spin–orbit coupling, as our own script fitted them to its levels and r²SCAN's", "program": "The DFT code and BoltzTraP2 26.3.1", "known_error": "In our only tests with gaps over 1 eV in r²SCAN, on three oxides and TiCoSb, whose gaps reach 2.2 eV, it fell short of all 14 measured coefficients, typically by a third. Our checks add no k-points between the lines that a note describes, so a value can occasionally be off by several times what they show, above all where many bands cross near an edge, as in a supercell."}, "notes": ["Each mass is that of one parabolic band with as many electrons and the same conductivity or Seebeck coefficient.", "The values without an axis are for grains of all orientations side by side.", "While one sign of carrier conducts, the coefficient depends on how the relaxation time changes with energy, and not on its length. The second set of values has scattering in proportion to the density of states, which in doped crystals missed measurements by more, nearly always falling short, and sometimes had the wrong sign.", "The highest power factor is sought among the dopings of 10¹⁷ to 10²¹ per cm³ that give the coefficient the carriers' own sign, and leave the Fermi level within 0.5 eV of the gap.", "Doping only moves the Fermi level in the static crystal's bands, which is crude at 10²¹ per cm³. Phonon drag and polarons are left out, and whether the crystal can be so doped or so heated isn't calculated.", "The remaining notes are on the crystal's structure and ground state.", "The gap in r²SCAN is typically 20 to 30% too narrow, by our tests."], "caution": "Some of these results are doubtful; see the notes after them.", "values": {"net_doping_per_cm3": [1e+18, 1e+19, 1e+20, 1e+21], "seebeck_coefficient_microvolt_per_K": {"300 K": [-398, -208, -66, null], "600 K": [-488, -293, -120, null], "900 K": [-542, -345, -162, null]}, "seebeck_coefficient_with_scattering_by_density_of_states_microvolt_per_K": {"300 K": [-353, -167, -41, null], "600 K": [-440, -246, -83, null], "900 K": [-491, -295, -117, null]}, "seebeck_coefficient_by_axis_microvolt_per_K": {"a": {"300 K": [-398, -208, -66, null], "600 K": [-488, -293, -120, null], "900 K": [-542, -345, -162, null]}, "c": {"300 K": [-398, -208, -66, null], "600 K": [-488, -293, -120, null], "900 K": [-542, -345, -161, null]}}, "conductivity_over_relaxation_time_1e18_per_ohm_m_s": {"300 K": [0.058, 0.58, 5.5, null], "600 K": [0.056, 0.56, 5.4, null], "900 K": [0.054, 0.54, 5.2, null]}, "conductivity_over_relaxation_time_by_axis_1e18_per_ohm_m_s": {"a": {"300 K": [0.058, 0.57, 5.5, null], "600 K": [0.056, 0.56, 5.3, null], "900 K": [0.054, 0.54, 5.2, null]}, "c": {"300 K": [0.058, 0.58, 5.5, null], "600 K": [0.056, 0.56, 5.4, null], "900 K": [0.054, 0.54, 5.2, null]}}, "fermi_level_above_the_conduction_band_bottom_eV": {"300 K": [-0.05, 0.01, 0.16, null], "600 K": [-0.16, -0.04, 0.14, null], "900 K": [-0.3, -0.11, 0.12, null]}, "conductivity_mass_in_electron_masses": {"300 K": [0.49, 0.49, 0.51, null], "600 K": [0.5, 0.51, 0.53, null], "900 K": [0.52, 0.52, 0.54, null]}, "seebeck_mass_in_electron_masses": {"300 K": [0.48, 0.48, 0.48, null], "600 K": [0.48, 0.48, 0.49, null], "900 K": [0.49, 0.49, 0.49, null]}, "highest_power_factor_over_relaxation_time_1e10_W_per_m_K2_s": {"300 K": 2.9, "600 K": 7.8, "900 K": 14}, "doping_at_that_power_factor_per_cm3": {"300 K": 3e+19, "600 K": 8e+19, "900 K": 1e+20}, "seebeck_coefficient_at_that_power_factor_microvolt_per_K": {"300 K": -131, "600 K": -135, "900 K": -138}, "gap_of_these_bands_eV": 4.82}, "structure": {"cell": {"a": 7.118, "c": 25.142}, "sites": [["Ca", "9b", 0.1505, 0.8495, 0], ["Ca", "9b", 0.1663, 0.8337, 0.7769], ["Ca", "9b", 0.1828, 0.8172, 0.5547], ["Si", "3a", 0, 0, 0.2239], ["Si", "3a", 0, 0, 0.4379], ["Si", "3a", 0, 0, 0.6587], ["O", "3a", 0, 0, 0.059], ["O", "3a", 0, 0, 0.1595], ["O", "3a", 0, 0, 0.3721], ["O", "3a", 0, 0, 0.5928], ["O", "3a", 0, 0, 0.8294], ["O", "3a", 0, 0, 0.945], ["O", "9b", 0.1239, 0.8761, 0.6815], ["O", "9b", 0.125, 0.875, 0.4599], ["O", "9b", 0.208, 0.792, 0.9109]], "relaxed_in": "r²SCAN", "starting_structure": "a calculated one from the Materials Project"}, "ground_state": {"method": "r²SCAN", "program": "dft", "energy_above_hull_meV_per_atom": 52, "magnetic_order": "none"}, "notes_on_the_results": {"notes": ["The bands are r²SCAN's, corrected by a fit to HSE06's own levels at 34 k-points. Near the edges the fit misses a point that is left out of it by about 1 meV, on average.", "The bands have a gap of 4.82 eV, against a gap of 3.82 eV in r²SCAN with spin–orbit coupling.", "Within 0.3 eV of their bottom, the conduction bands have minima at Γ (one valley).", "The sums count the calculated bands' states within 1.2 eV of the band edges, with BoltzTraP2's limit on the Fermi function's argument (fd._FD_XMAX) set to 60. For the second set, our script finds the mean squared velocity at each energy in bins of 0.005 meV, on up to eight randomly shifted k-meshes.", "BoltzTraP2 interpolated the bands from 312 k-points that symmetry leaves distinct, and misses further points near the edges by about 1 meV. The crystal's lattice planes lie up to 8.4 Å apart, so each k-point near a band edge was put on a line of 16 across the zone, at right angles to those planes. As a check, the sums were repeated with lines of half as many, and with a Fourier series that is smoother from one line to the next, each time with other random shifts. That changes the given tables of Seebeck coefficients and conductivities by 1% or less, with a coefficient's size taken as at least 86 μV/K and at most 500.", "A null Seebeck coefficient at one doping is where the Fermi level would lie over 0.5 eV beyond the gap, which wasn't calculated.", "The remaining notes are on the crystal's structure and ground state.", "Another structure of this formula, one from the Materials Project in space group P-1, lies 36 meV per atom below the crystal."]}, "run_times": {"this_property": ["r²SCAN+SOC single point with band energies, 8 runs (27 atoms, 25 k-points): from 21 s (bands at 4 k-points) to 5.0 min (bands at 67 k-points) on 16 vCPUs, summing to 19 min.", "Gaussian-process model of a hybrid's correction to the bands, 3 runs: 1 to 2 s each on 4 vCPUs (AMD EPYC), summing to 4 s.", "HSE06+SOC single point with band energies, 5 runs (27 atoms, 16 k-points, bands at 6 k-points, light settings): 2.4 to 2.7 min each on 32 vCPUs (AMD EPYC), summing to 13 min.", "BoltzTraP2, band interpolation and Boltzmann transport, 3 runs (27 atoms, 20 bands): from 24 s to 29 s (both of those: 312 irreducible k-points) on 4 vCPUs (AMD EPYC), summing to 80 s.", "BoltzTraP2, band interpolation and search for valleys (27 atoms, 20 bands, 50 irreducible k-points): 3 s on 4 vCPUs (AMD EPYC).", "Together these used 12 vCPU-hours."]}}